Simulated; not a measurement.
{"formula": "Hf2ON2", "space_group": "P1", "property": "spin–orbit splittings at the band edges", "method": {"name": "r²SCAN with spin–orbit coupling", "program": "dft", "known_error": "In our tests on 11 semiconductors with no atom heavier than tellurium, r²SCAN's split-off energies were typically 5% under the measured ones (in Carrier and Wei, arXiv:cond-mat/0403409), while its gaps are usually too narrow, and its spin splittings have had only one test against measurement (Sakano et al., arXiv:1205.3005)."}, "notes": ["The bands, and so the gap, were made self-consistent with spin–orbit coupling, with no atom moved.", "Coordinates of k are in the reciprocal axes of the conventional cell.", "The remaining notes are on the crystal's structure and ground state.", "The gap in r²SCAN is typically 20 to 30% too narrow, by our tests."], "values": {"r²SCAN_gap_without_the_coupling_eV": 2.43, "r²SCAN_gap_with_the_coupling_eV": 2.42, "valence_top_at": "near k = (0.5, −0.5, 0.25)", "conduction_bottom_at": "Γ", "valence_spin_splitting_meV": 7, "conduction_spin_splitting_meV": 0, "conduction_spin_splitting_coefficient_α_eV_Å": "under 0.05"}, "structure": {"cell": {"a": 8.689, "b": 8.705, "c": 8.704, "alpha": 109.6, "beta": 109.45, "gamma": 109.24}, "sites": [["Hf", "1a", 0, 0, 0], ["Hf", "1a", 0.0036, 0.509, 0.5024], ["Hf", "1a", 0.0485, 0.2622, 0.7332], ["Hf", "1a", 0.2193, 0.4714, 0.1884], ["Hf", "1a", 0.2426, 0.21, 0.4716], ["Hf", "1a", 0.2614, 0.7278, 0.9696], ["Hf", "1a", 0.2842, 0.9717, 0.7633], ["Hf", "1a", 0.4716, 0.1842, 0.2251], ["Hf", "1a", 0.4976, 0.427, 0.9391], ["Hf", "1a", 0.5028, 0.9376, 0.4332], ["Hf", "1a", 0.5329, 0.755, 0.7152], ["Hf", "1a", 0.7135, 0.4679, 0.6879], ["Hf", "1a", 0.7543, 0.712, 0.4826], ["Hf", "1a", 0.7638, 0.2411, 0.983], ["Hf", "1a", 0.7929, 0.9817, 0.2628], ["Hf", "1a", 0.966, 0.6921, 0.2267], ["O", "1a", 0.2181, 0.737, 0.2147], ["O", "1a", 0.2675, 0.2728, 0.2509], ["O", "1a", 0.4764, 0.4942, 0.7071], ["O", "1a", 0.5198, 0.995, 0.7045], ["O", "1a", 0.7063, 0.6915, 0.2039], ["O", "1a", 0.7351, 0.9845, 0.0087], ["O", "1a", 0.7841, 0.9939, 0.5165], ["O", "1a", 0.9798, 0.4867, 0.7519], ["N", "1a", 0.0088, 0.2545, 0.4631], ["N", "1a", 0.023, 0.7732, 0.5079], ["N", "1a", 0.0232, 0.9498, 0.2317], ["N", "1a", 0.2067, 0.9504, 0.9643], ["N", "1a", 0.2442, 0.1803, 0.7019], ["N", "1a", 0.2885, 0.71, 0.7361], ["N", "1a", 0.2988, 0.4987, 0.9874], ["N", "1a", 0.4777, 0.6789, 0.4401], ["N", "1a", 0.4879, 0.1847, 0.4888], ["N", "1a", 0.5248, 0.9567, 0.2013], ["N", "1a", 0.5279, 0.2348, 0.0209], ["N", "1a", 0.7202, 0.4496, 0.4306], ["N", "1a", 0.7634, 0.4649, 0.9413], ["N", "1a", 0.7921, 0.7531, 0.7483], ["N", "1a", 0.9758, 0.2032, 0.9232], ["N", "1a", 0.9959, 0.4529, 0.2464]], "relaxed_in": "r²SCAN", "starting_structure": "a calculated one from the Materials Project"}, "ground_state": {"method": "r²SCAN", "program": "dft", "energy_above_hull_meV_per_atom": 0, "magnetic_order": "none"}, "notes_on_the_results": {"notes": ["Without the coupling, neither edge is a threefold level that lies clear of the other bands, so no split-off energy is given.", "Spins at the valence edge: the band's two branches lie 7.4 meV apart. The edge is a valley away from the k-points at which time reversal makes them meet, so it has no linear coefficient. Of such points the band comes nearest to the edge at the zone-boundary point k = (0.5, −0.5, 0), 41 meV lower, near which its branches part by 2αk, with α of 0.09 eV Å roughly along [3 1 2] and under 0.05 across it.", "Spins at the conduction edge: the band's two branches lie within 1 meV of each other. Near Γ they have no splitting that is linear in k, or one with a coefficient under 0.05 eV Å. The fit gives about 0.043, which is too small to be resolved here."]}, "run_times": {"this_property": ["r²SCAN+SOC single point with band energies (40 atoms, 3×3×3 k-mesh, with a search for the band edges over many further k-points): 8.1 min on 16 vCPUs (AMD EPYC)."]}}